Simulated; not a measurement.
{"material": "amorphous SiO₂/largely crystalline HfO₂ with an oxide layer of 75% Mo and 25% Pb", "family": "dipole layers between amorphous silica and largely crystalline hafnia", "design": {"dopant": "Mo", "codopant": "Pb", "share": 25}, "added_cations_1e14_per_cm2": {"Mo": 5.44, "Pb": 1.81}, "method": "Learned potentials made this structure. NEP89 quenched the two films, and PET-MAD relaxed them, and then, with every mass set to 25 u, melted the middle of the stack at 5000 K, held it at 3200 K for 4.5 ps, cooled it to 1400 K in 9 ps and then to 100 K, and relaxed it. r²SCAN at 500 eV (PAW, Γ point, dipole correction) then relaxed it for up to 12 steps, towards 0.12 eV/Å. Atoms tagged 0 stayed where the potentials put them, and those tagged 2 moved as one body. The undoped stacks' and crystalline oxides' values were calculated beforehand in the DFT code, with the same PAW files. A threshold shift is the vacuum step of a blank, which is the same stack with a layer of HfO₂, less this stack's.", "check_against_measurements": "This method missed its check: for six elements, differences between mean shifts were 0.32 V off, where 0.25 was allowed and predicting no change gives 0.44. That supports a large change's direction, and not its size. The other quantities are unchecked. No measured shift was compared for Mo. No measured shift was compared for Pb.", "limits": "There is no silicon channel, gate metal or fixed charge, and the layer was put at the interface by hand. The potentials have no explicit long-range electrostatics. PET-MAD's energies favour large dipoles more than r²SCAN's do, so it probably exaggerates differences between layers. The slab's free faces can set its gap. The melt's height is fixed by an assumed volume for each oxide, which the added thickness mostly repeats.", "note": "This is one small glass. Its step scatters from glass to glass by 0.6 to 1.2 V, depending on the layer, so only the mean of many is a prediction. A state's shares are as the DFT code divides it among the atoms, and another division would give other shares.", "zero_of_the_shifts": "The blank only adds HfO₂ to HfO₂, which should shift nothing, yet its vacuum step lies 0.26 ± 0.05 V from that of the stack with no layer, for an unknown cause. So the zero of these shifts is unsure by about that much, and those from the blank were mostly more negative than the measured ones.", "threshold_shift_of_all_cells_V": {"mean": -0.467, "standard_error": 0.072, "cells": 124, "mean_from_the_stack_with_no_layer": -0.209}, "r2SCAN": {"vacuum_step_hafnia_less_silica_eV": 0.314, "slab_gap_eV": 1.136, "highest_filled_state_shares": {"O": 0.95, "Si": 0.0, "Hf": 0.05, "Mo": 0.0, "Pb": 0.0}, "lowest_empty_state_shares": {"O": 0.4, "Si": 0.02, "Hf": 0.0, "Mo": 0.58, "Pb": 0.0}, "threshold_shift_V": -2.168, "largest_force_left_eV_per_angstrom": 0.76, "dopants": {"Mo": {"effective_coordination_number": 3.96, "oxygen_bond_angstrom": 1.783, "share_of_its_oxygens_on_Si": 0.33, "share_of_its_oxygens_on_Hf": 0.33}, "Pb": {"effective_coordination_number": 4.03, "oxygen_bond_angstrom": 2.403, "share_of_its_oxygens_on_Si": 0.57, "share_of_its_oxygens_on_Hf": 0.0}}, "Si_O_Si_bridges": 42, "oxygens_on_one_Si": 12, "O_O_bonds": 0}, "structure_from_the_learned_potentials": {"cell_angstrom": [10.5, 10.5, 30.0], "elements": "O O O O O O O O O O Si O O Si O Si O Si Si Si O O Si O Si Si O O O O O O O O O Si Si Si Si O O O O Si Si Si Si O O O O O O Si O Si Si Si O Si Si O O O Si O O O O O O O Hf O O Hf O O O Hf Hf O Hf O Hf Hf Hf Hf O Hf O O Hf O O O Hf Hf Hf O O O O O O O O O O O O Hf Hf O Hf Hf O O O Hf O O Hf O O O O O Hf O O O O O O Hf O O Hf O O O O Hf O O Mo Mo O Mo O Pb O O O O O Pb O Mo O Mo O O O O Mo O O O O O", "tags": "0000001010011001100101110011100000010111111100110101001010111010101111111112112222111122112121221122222111122212112212111111212121221221221122221111111111111111111111111111", "positions_angstrom": [[5.554, 1.892, 5.99], [6.562, 4.452, 5.481], [10.26, 9.547, 7.427], [0.335, 1.472, 8.546], [4.855, 10.169, 7.354], [3.696, 0.195, 5.013], [7.861, 3.39, 12.527], [0.95, 10.071, 5.1], [0.659, 8.32, 12.014], [6.982, 8.707, 7.455], [5.445, 3.518, 6.284], [9.804, 4.04, 14.138], [2.046, 0.314, 12.008], [2.313, 3.588, 5.917], [0.058, 5.784, 7.692], [3.578, 7.09, 9.374], [10.385, 3.645, 11.629], [0.138, 5.9, 6.078], [1.889, 1.726, 8.149], [5.663, 8.264, 13.119], [4.656, 7.613, 8.259], [2.551, 6.27, 8.444], [9.194, 5.509, 14.496], [6.641, 5.52, 10.022], [2.177, 0.62, 5.474], [10.296, 10.442, 8.756], [8.278, 1.375, 15.097], [4.405, 1.018, 11.291], [0.734, 1.172, 15.064], [8.821, 9.131, 5.396], [3.919, 3.954, 5.826], [5.776, 3.847, 7.874], [0.394, 7.495, 5.728], [2.238, 0.575, 7.082], [6.264, 9.827, 5.214], [5.625, 0.021, 11.094], [7.304, 8.705, 5.842], [2.804, 1.394, 11.127], [1.058, 5.85, 8.95], [4.725, 4.332, 21.156], [8.809, 0.256, 9.332], [4.267, 6.175, 10.534], [2.762, 8.247, 10.183], [1.427, 4.165, 11.402], [7.601, 5.665, 5.924], [6.919, 4.729, 8.678], [0.151, 8.105, 13.512], [5.976, 9.728, 12.446], [7.612, 5.646, 7.546], [6.313, 10.272, 16.431], [9.173, 5.46, 5.477], [9.865, 6.701, 13.668], [2.057, 3.175, 7.465], [10.387, 9.056, 5.884], [0.625, 9.699, 9.864], [5.102, 0.3, 5.87], [5.678, 5.916, 11.27], [5.566, 8.991, 8.22], [1.834, 5.41, 12.302], [1.158, 8.334, 10.516], [9.455, 3.136, 12.815], [7.103, 7.134, 5.387], [6.271, 7.207, 12.028], [1.957, 2.213, 5.051], [6.798, 4.219, 13.439], [1.336, 4.87, 5.567], [5.705, 9.564, 9.768], [5.635, 4.746, 12.412], [2.479, 2.926, 11.592], [0.446, 7.059, 9.827], [2.718, 1.452, 9.487], [6.64, 1.348, 8.253], [4.717, 2.884, 19.649], [1.607, 4.909, 16.228], [8.494, 9.647, 20.674], [1.272, 7.182, 23.454], [6.217, 5.299, 16.731], [6.405, 4.073, 19.366], [8.272, 5.816, 24.93], [10.022, 4.517, 24.559], [4.775, 1.933, 23.457], [4.775, 5.813, 24.926], [10.055, 5.666, 20.847], [8.198, 1.619, 21.322], [1.409, 2.861, 19.518], [8.047, 8.036, 19.485], [6.52, 9.765, 24.556], [6.525, 4.52, 24.557], [7.895, 3.113, 17.389], [6.518, 0.203, 20.848], [6.521, 8.293, 23.164], [1.312, 1.673, 21.277], [1.271, 1.931, 23.458], [3.022, 6.846, 19.411], [1.271, 8.622, 24.979], [8.27, 0.564, 24.934], [4.73, 8.135, 19.631], [10.089, 0.41, 20.833], [10.02, 9.767, 24.557], [3.023, 3.042, 23.173], [10.022, 3.043, 23.171], [8.269, 8.622, 24.976], [4.776, 3.373, 24.984], [3.065, 9.334, 19.323], [6.423, 9.316, 19.331], [3.048, 4.088, 19.278], [1.163, 4.377, 20.983], [4.769, 0.564, 24.929], [10.022, 8.292, 23.167], [3.022, 8.294, 23.167], [9.954, 7.194, 19.442], [8.272, 7.181, 23.452], [3.006, 5.452, 20.851], [4.778, 6.87, 21.311], [4.771, 7.181, 23.452], [3.023, 4.517, 24.559], [1.219, 9.603, 21.112], [1.273, 5.812, 24.927], [7.881, 8.101, 17.352], [6.487, 5.46, 20.863], [1.286, 6.92, 21.298], [9.759, 10.178, 16.374], [1.405, 8.167, 19.605], [6.358, 8.13, 14.597], [8.273, 3.374, 24.984], [4.993, 8.058, 17.366], [10.02, 5.764, 22.972], [6.456, 1.547, 19.376], [8.272, 1.93, 23.459], [4.786, 1.618, 21.32], [1.272, 3.371, 24.987], [3.015, 0.515, 22.972], [3.051, 1.582, 19.406], [3.022, 5.766, 22.973], [10.018, 0.515, 22.974], [3.039, 0.205, 20.874], [4.772, 8.621, 24.98], [6.519, 0.515, 22.973], [8.052, 2.798, 19.518], [4.766, 9.579, 21.152], [1.269, 0.562, 24.931], [6.524, 5.765, 22.969], [6.525, 3.044, 23.17], [3.021, 9.768, 24.557], [9.683, 1.536, 12.9], [9.58, 9.315, 13.831], [6.361, 3.623, 16.589], [0.464, 5.7, 17.192], [7.959, 3.499, 9.231], [9.654, 0.563, 14.541], [1.106, 1.995, 17.584], [2.884, 6.192, 14.074], [8.208, 6.888, 21.308], [1.49, 8.123, 14.409], [0.328, 9.975, 18.844], [0.174, 4.673, 18.66], [9.936, 1.994, 19.511], [2.864, 10.044, 13.995], [6.448, 6.792, 19.388], [0.752, 0.28, 17.22], [6.853, 1.176, 10.956], [7.699, 1.695, 9.468], [4.074, 8.088, 13.249], [9.449, 5.777, 16.094], [4.996, 2.898, 17.414], [1.279, 4.517, 9.808], [6.398, 8.594, 16.452], [2.147, 9.982, 16.663], [8.468, 4.403, 20.714], [1.145, 7.276, 17.515], [7.616, 5.454, 14.123], [6.183, 3.38, 14.693]]}, "structure_after_r2SCAN": {"cell_angstrom": [10.5, 10.5, 30.0], "elements": "O O O O O O O O O O Si O O Si O Si O Si Si Si O O Si O Si Si O O O O O O O O O Si Si Si Si O O O O Si Si Si Si O O O O O O Si O Si Si Si O Si Si O O O Si O O O O O O O Hf O O Hf O O O Hf Hf O Hf O Hf Hf Hf Hf O Hf O O Hf O O O Hf Hf Hf O O O O O O O O O O O O Hf Hf O Hf Hf O O O Hf O O Hf O O O O O Hf O O O O O O Hf O O Hf O O O O Hf O O Mo Mo O Mo O Pb O O O O O Pb O Mo O Mo O O O O Mo O O O O O", "tags": "0000001010011001100101110011100000010111111100110101001010111010101111111112112222111122112121221122222111122212112212111111212121221221221122221111111111111111111111111111", "positions_angstrom": [[5.554, 1.892, 5.99], [6.562, 4.452, 5.481], [10.26, 9.547, 7.427], [0.335, 1.472, 8.546], [4.855, 10.169, 7.354], [3.696, 0.195, 5.013], [7.83, 3.203, 12.438], [0.95, 10.071, 5.1], [0.787, 8.297, 12.056], [6.982, 8.707, 7.455], [5.445, 3.518, 6.284], [9.602, 3.882, 14.214], [2.228, 0.276, 11.882], [2.313, 3.588, 5.917], [0.058, 5.784, 7.692], [3.545, 7.088, 9.338], [10.4, 3.451, 11.739], [0.138, 5.9, 6.078], [1.889, 1.726, 8.149], [5.42, 8.184, 13.108], [4.656, 7.613, 8.259], [2.512, 6.227, 8.449], [9.007, 5.397, 14.349], [6.585, 5.6, 9.956], [2.177, 0.62, 5.474], [10.296, 10.442, 8.756], [7.6, 0.641, 14.504], [4.558, 1.18, 11.142], [0.549, 0.587, 14.957], [8.821, 9.131, 5.396], [3.919, 3.954, 5.826], [5.776, 3.847, 7.874], [0.394, 7.495, 5.728], [2.238, 0.575, 7.082], [6.264, 9.827, 5.214], [5.622, -0.004, 11.097], [7.304, 8.705, 5.842], [2.927, 1.432, 11.067], [1.02, 5.834, 8.984], [4.431, 4.17, 20.842], [8.723, 0.306, 9.073], [4.178, 6.152, 10.5], [2.731, 8.295, 10.078], [1.379, 4.099, 11.455], [7.601, 5.665, 5.924], [6.919, 4.729, 8.678], [0.04, 7.824, 13.409], [5.685, 9.656, 12.441], [7.612, 5.646, 7.546], [5.86, 10.286, 16.384], [9.173, 5.46, 5.477], [9.751, 6.409, 13.334], [2.057, 3.175, 7.465], [10.387, 9.056, 5.884], [0.489, 9.695, 9.938], [5.102, 0.3, 5.87], [5.592, 5.87, 11.222], [5.566, 8.991, 8.22], [1.775, 5.325, 12.376], [1.159, 8.35, 10.522], [9.405, 2.95, 12.888], [7.103, 7.134, 5.387], [6.109, 7.139, 12.054], [1.957, 2.213, 5.051], [6.697, 4.035, 13.278], [1.336, 4.87, 5.567], [5.707, 9.534, 9.766], [5.582, 4.58, 12.21], [2.521, 2.934, 11.536], [0.44, 7.075, 9.839], [2.769, 1.462, 9.435], [6.357, 1.46, 8.564], [4.396, 2.736, 19.344], [1.266, 4.854, 16.035], [8.174, 9.516, 20.373], [0.951, 7.003, 23.161], [5.946, 5.196, 16.424], [6.098, 3.93, 19.011], [7.95, 5.637, 24.636], [9.701, 4.338, 24.265], [4.453, 1.754, 23.164], [4.453, 5.634, 24.633], [9.746, 5.52, 20.555], [7.877, 1.472, 21.014], [1.093, 2.749, 19.296], [7.744, 7.898, 19.227], [6.199, 9.587, 24.263], [6.203, 4.341, 24.264], [7.632, 2.948, 17.092], [6.191, 0.058, 20.549], [6.199, 8.114, 22.871], [0.987, 1.519, 21.0], [0.95, 1.752, 23.165], [2.694, 6.708, 19.137], [0.949, 8.443, 24.686], [7.948, 0.385, 24.64], [4.403, 7.974, 19.371], [9.768, 0.285, 20.52], [9.698, 9.588, 24.264], [2.702, 2.864, 22.879], [9.701, 2.864, 22.877], [7.948, 8.444, 24.683], [4.454, 3.194, 24.69], [2.754, 9.19, 19.08], [6.093, 9.168, 19.015], [2.726, 3.963, 19.003], [0.856, 4.228, 20.747], [4.447, 0.385, 24.636], [9.701, 8.114, 22.874], [2.7, 8.115, 22.874], [9.629, 7.037, 19.094], [7.95, 7.002, 23.158], [2.7, 5.312, 20.571], [4.455, 6.694, 21.024], [4.45, 7.003, 23.159], [2.702, 4.338, 24.266], [0.858, 9.475, 20.795], [0.951, 5.633, 24.634], [7.614, 8.077, 17.137], [6.185, 5.293, 20.559], [0.944, 6.779, 20.991], [9.276, 10.202, 16.243], [1.084, 8.063, 19.304], [6.133, 8.12, 14.568], [7.951, 3.195, 24.69], [4.616, 7.91, 17.136], [9.698, 5.585, 22.678], [6.138, 1.405, 19.079], [7.951, 1.752, 23.165], [4.472, 1.454, 21.019], [0.95, 3.192, 24.693], [2.693, 0.336, 22.679], [2.725, 1.453, 19.141], [2.701, 5.587, 22.679], [9.696, 0.336, 22.68], [2.725, 0.063, 20.594], [4.45, 8.442, 24.687], [6.198, 0.336, 22.679], [7.744, 2.645, 19.227], [4.461, 9.421, 20.876], [0.948, 0.384, 24.638], [6.202, 5.586, 22.676], [6.203, 2.865, 22.876], [2.699, 9.59, 24.264], [9.658, 1.384, 13.083], [9.325, 8.932, 13.625], [6.065, 3.51, 16.395], [0.171, 5.685, 17.028], [7.899, 3.488, 9.299], [9.187, 0.079, 14.451], [0.867, 1.981, 17.307], [2.794, 6.09, 14.2], [7.914, 6.732, 21.013], [1.221, 7.834, 14.485], [0.056, 9.91, 18.456], [-0.142, 4.596, 18.454], [9.636, 1.891, 19.214], [2.581, 9.941, 13.984], [6.145, 6.647, 19.114], [0.631, 0.287, 16.864], [7.017, 0.95, 11.075], [7.648, 1.674, 9.569], [3.846, 7.94, 13.225], [9.192, 5.882, 15.898], [4.634, 2.791, 17.116], [1.147, 4.511, 9.87], [6.06, 8.614, 16.399], [2.141, 10.01, 16.663], [8.143, 4.259, 20.412], [0.889, 7.255, 17.272], [7.446, 5.316, 13.943], [6.031, 3.195, 14.498]]}, "run_times": ["melt and quench of 2 cells with the learned potential PET-MAD, 64 runs (172 atoms): 2,298 to 9,386 s each on 4 vCPUs (AMD EPYC, Intel Xeon).", "r²SCAN relaxation, 128 runs (172 atoms): 112 to 1,208 s each on 16 vCPUs (AMD EPYC, Intel Xeon).", "HSE06 single point, 4 runs (172 atoms): 526 to 946 s each on 16 vCPUs (AMD EPYC, Intel Xeon)."]}